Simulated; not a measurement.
{"formula": "Na2LiP", "space_group": "P6_3/mmc", "property": "spin–orbit splittings at the band edges", "method": {"name": "r²SCAN with spin–orbit coupling", "program": "dft", "known_error": "In our tests on 11 semiconductors with no atom heavier than tellurium, r²SCAN's split-off energies were typically 5% under the measured ones (in Carrier and Wei, arXiv:cond-mat/0403409), while its gaps are usually too narrow, and its spin splittings have had only one test against measurement (Sakano et al., arXiv:1205.3005)."}, "notes": ["The bands, and so the gap, were made self-consistent with spin–orbit coupling, with no atom moved.", "The crystal has an inversion, which with time reversal keeps every level twofold, so no band's spins are split.", "The remaining notes are on the crystal's structure and ground state.", "The gap in r²SCAN is typically 20 to 30% too narrow, by our tests."], "structure": {"cell": {"a": 4.548, "c": 8.923}, "sites": [["Na", "4f", "1/3", "2/3", 0.5862], ["Li", "2b", 0, 0, 0.25], ["P", "2c", "1/3", "2/3", 0.25]], "relaxed_in": "r²SCAN", "starting_structure": "a calculated one, made by putting other elements into a structure from the Materials Project or the Crystallography Open Database and relaxing it with the learned potential PET-OMat"}, "values": {"r²SCAN_gap_without_the_coupling_eV": 1.39, "r²SCAN_gap_with_the_coupling_eV": 1.37, "valence_top_at": "Γ", "conduction_bottom_at": "Γ", "valence_spin_splitting_meV": 0, "valence_spin_splitting_coefficient_α_eV_Å": 0, "conduction_spin_splitting_meV": 0, "conduction_spin_splitting_coefficient_α_eV_Å": 0}, "ground_state": {"method": "r²SCAN", "program": "dft", "energy_above_hull_meV_per_atom": 0, "magnetic_order": "none"}, "notes_on_the_results": {"notes": ["Without the coupling, neither edge is a threefold level that lies clear of the other bands, so no split-off energy is given."]}, "run_times": {"this_property": ["r²SCAN+SOC single point with band energies (8 atoms, 75 k-points, with a search for the band edges over many further k-points): 4 s on 16 vCPUs (AMD EPYC)."]}}